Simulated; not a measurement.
{"formula": "SrZnIrO5", "space_group": "C2/c", "property": "magnetic ground state among collinear orders", "method": {"name": "r²SCAN", "program": "dft", "known_error": "On insulators without a U in our tests, it told rightly whether a magnet has a net moment or is an antiferromagnet in 124 of 135, missed measured ordered moments by 0.4 μB on average, and gave an order to 9 of 22 that really have none. Its competing phases and elements may have used any of our builds. Put on one zero, their energies agreed within 0.13 meV per atom in nine of ten, but about one magnetic run in fifty ended in another state."}, "notes": ["The moments are spins alone, and a site's is that within a sphere whose radius is about 0.4 of its atom's shortest bond. That holds only a third to three quarters of a 4d or 5d ion's spin.", "A label such as O2 counts that element's sites, in the structure's order.", "The values with spin–orbit coupling rest on a further run, with no atom moved and the spins started along c. All the others leave it out.", "With spin–orbit coupling a gap in r²SCAN is usually too narrow, so it needn't be nearer the real one than the gap without.", "The magnetic orders were compared without spin–orbit coupling, which is strong on Ir, and can change which is lowest."], "caution": "Some of these results are doubtful; see the notes after them.", "structure": {"cell": {"a": 6.605, "b": 9.383, "c": 7.229, "beta": 111.18}, "sites": [["Sr", "4e", 0, 0.3392, 0.25], ["Zn", "4e", 0, 0.6876, 0.25], ["Ir", "4a", 0, 0, 0], ["O", "4e", 0, 0.069, 0.25], ["O", "8f", 0.1, 0.1883, 0.5923], ["O", "8f", 0.2021, 0.4419, 0.9364]], "relaxed_in": "r²SCAN", "starting_structure": "a calculated one from the Alexandria database"}, "values": {"magnetic_order": "antiferromagnetic", "kind_of_order_is_decided_in_this_method": true, "net_moment_μB_per_formula_unit": 0.0, "site_moments_μB": {"Ir": [1.03, -1.03], "O2": [0.2, -0.2], "O3": [0.19, -0.19]}, "with_spin_orbit": {"sizes_of_spin_moments_μB": {"Ir": 0.96, "O": {"from": 0.01, "to": 0.18}}}, "without_it_on_the_same_k_points": {"sizes_of_spin_moments_μB": {"Ir": 1.03, "O": {"from": 0.0, "to": 0.2}}}, "list_of_orders": [{"order": "the ground state's order (spins opposed in all of the Ir–Ir pairs at 3.65 Å and all at 5.75 Å)", "energy_meV_per_magnetic_atom": -54}, {"order": "spins opposed in half of the Ir–Ir pairs at 3.65 Å and all at 5.75 Å", "energy_meV_per_magnetic_atom": -47}, {"order": "spins opposed in all of the Ir–Ir pairs at 3.65 Å and half at 5.75 Å", "energy_meV_per_magnetic_atom": -41}, {"order": "spins opposed in half of the Ir–Ir pairs at 3.65 Å and half at 5.75 Å", "energy_meV_per_magnetic_atom": -34}, {"order": "parallel spins", "energy_meV_per_magnetic_atom": 0}]}, "ground_state": {"method": "r²SCAN", "program": "dft", "energy_above_hull_meV_per_atom": 29}, "notes_on_the_results": {"notes": ["By their coarse meshes of k-points, the list's energies can be several meV off.", "In a separate calculation of its elastic constants at 0 K, a strain lowered the structure's energy, so it came out mechanically unstable. These values are for it undistorted.", "Spins are opposed in all of the Ir–Ir pairs at 3.61 Å. The spins form alternating (1 0 −1) layers, 2.8 Å apart. The pairs that O bridges at over 140° are Ir–O–Ir at 3.61 Å (141°), all opposed.", "This is the lowest state found from ten collinear starts. The list's distances and energies, per Ir, are from rougher runs with fewer k-points, on the structure relaxed from parallel spins. With the two compared states relaxed and with the full k-points, this state lies 61 meV per Ir below parallel spins. The list leaves out further states, from −31 up. In the list, the state at 0 is a metal.", "The ground state's band edges weren't searched for again with spin–orbit coupling, so its gap with that may be too wide.", "Without a U, the gap in r²SCAN of a compound with moments on an open d shell can be several times too narrow."]}}